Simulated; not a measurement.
{"formula": "SrZnCl4", "space_group": "I4_1/a", "property": "Seebeck coefficient against doping and temperature", "of": {"carriers": "holes"}, "method": {"name": "Boltzmann equation at a constant relaxation time, on r²SCAN's bands with spin–orbit coupling and without rVV10", "program": "The DFT code and BoltzTraP2 26.3.1", "known_error": "In our only tests with gaps over 1 eV in r²SCAN, on three oxides and TiCoSb, whose gaps reach 2.2 eV, it fell short of all 14 measured coefficients, typically by a third."}, "notes": ["BoltzTraP2 interpolated the bands from 100 k-points that symmetry leaves distinct, and misses further points near the edges by about 1 meV.", "Each mass is that of one parabolic band with as many holes and the same conductivity or Seebeck coefficient.", "The values without an axis are for grains of all orientations side by side.", "While one sign of carrier conducts, the coefficient depends on how the relaxation time changes with energy, and not on its length. The second set of values has scattering in proportion to the density of states, which in doped crystals missed measurements by more, nearly always falling short, and sometimes had the wrong sign.", "Doping only moves the Fermi level in the static crystal's bands, which is crude at 10²¹ per cm³. Phonon drag and polarons are left out, and whether the crystal can be so doped or so heated isn't calculated.", "The remaining notes are on the crystal's structure and ground state.", "The gap of a halide in r²SCAN+rVV10 is typically 25 to 35% too narrow, by our tests."], "caution": "Some of these results are doubtful; see the notes after them.", "structure": {"origin_choice": 2, "cell": {"a": 6.468, "c": 14.276}, "sites": [["Sr", "4a", 0, 0.25, 0.125], ["Zn", "4b", 0, 0.25, 0.625], ["Cl", "16f", 0.1572, 0.0078, 0.2927]], "relaxed_in": "r²SCAN+rVV10", "starting_structure": "a calculated one from the Materials Project"}, "values": {"net_doping_per_cm3": [1e+18, 1e+19, 1e+20, 1e+21], "seebeck_coefficient_microvolt_per_K": {"300 K": [698, 500, 308, 137], "600 K": [780, 582, 384, 190], "900 K": [816, 618, 419, 222]}, "seebeck_coefficient_with_scattering_by_density_of_states_microvolt_per_K": {"300 K": [591, 394, 208, 80], "600 K": [715, 517, 321, 141], "900 K": [771, 572, 375, 183]}, "seebeck_coefficient_by_axis_microvolt_per_K": {"a": {"300 K": [702, 505, 312, 139], "600 K": [778, 580, 382, 186], "900 K": [808, 610, 412, 212]}, "c": {"300 K": [640, 442, 248, 87], "600 K": [816, 618, 424, 261], "900 K": [901, 703, 506, 316]}}, "conductivity_over_relaxation_time_1e18_per_ohm_m_s": {"300 K": [0.0077, 0.077, 0.75, 6.5], "600 K": [0.0055, 0.055, 0.54, 4.9], "900 K": [0.0041, 0.041, 0.41, 3.8]}, "conductivity_over_relaxation_time_by_axis_1e18_per_ohm_m_s": {"a": {"300 K": [0.011, 0.11, 1.0, 9.3], "600 K": [0.0077, 0.077, 0.76, 6.9], "900 K": [0.0056, 0.056, 0.56, 5.1]}, "c": {"300 K": [0.0017, 0.017, 0.16, 0.83], "600 K": [0.00099, 0.0099, 0.097, 0.87], "900 K": [0.001, 0.01, 0.1, 1.0]}}, "fermi_level_below_the_valence_band_top_eV": {"300 K": [-0.14, -0.08, -0.02, 0.06], "600 K": [-0.35, -0.23, -0.11, 0.02], "900 K": [-0.58, -0.4, -0.22, -0.03]}, "conductivity_mass_in_electron_masses": {"300 K": [3.7, 3.7, 3.8, 4.3], "600 K": [5.2, 5.2, 5.2, 5.7], "900 K": [6.9, 6.9, 6.9, 7.5]}, "seebeck_mass_in_electron_masses": {"300 K": [4.9, 4.9, 5.0, 5.4], "600 K": [4.6, 4.6, 4.6, 4.4], "900 K": [4.0, 4.0, 4.0, 3.9]}, "highest_power_factor_over_relaxation_time_1e10_W_per_m_K2_s": {"300 K": 12, "600 K": 18, "900 K": 18}, "doping_at_that_power_factor_per_cm3": {"300 K": 8e+20, "600 K": 1e+21, "900 K": 1e+21}, "seebeck_coefficient_at_that_power_factor_microvolt_per_K": {"300 K": 155, "600 K": 190, "900 K": 222}, "gap_of_these_bands_eV": 5.23}, "ground_state": {"method": "r²SCAN+rVV10", "program": "dft", "energy_above_hull_meV_per_atom": 0, "magnetic_order": "none"}, "notes_on_the_results": {"notes": ["The bands have a gap of 5.23 eV, against a gap of 5.26 eV without spin–orbit coupling.", "Within 0.3 eV of their top, the valence bands have maxima at Γ (one valley), at Γ (one valley, 0.03 eV lower), at Γ (one valley, 0.19 eV lower) and at a point near k = (0.58, 0.12, 0) (4 valleys, 0.27 eV lower). Here k is in the reciprocal axes of the conventional cell. Valleys with a barrier of under 15 meV between them count as one.", "The highest power factor is sought among the dopings of 10¹⁷ to 10²¹ per cm³ that give the coefficient the carriers' own sign, and leave the Fermi level within 0.5 eV of the gap. At 600 and 900 K it is still rising at one of those limits.", "The remaining notes are on the crystal's structure and ground state.", "Only estimates put some other structures of this formula higher, so one may still be lower. They rest partly on a stored DFT result in the DFT code's r²SCAN, shifted by a fit to the scale of the DFT code's r²SCAN+rVV10, and partly on a structure that a learned potential relaxed, and DFT didn't."]}, "run_times": {"this_property": ["r²SCAN single point, 2 runs (12 atoms): 7 s (32 k-points) and 14 s (128 k-points) on 4 vCPUs (AMD EPYC).", "r²SCAN single point with band energies, 2 runs (12 atoms, 32 k-points): 7 s (bands at 3 k-points) and 16 s (bands at 49 k-points) on 4 vCPUs (AMD EPYC).", "r²SCAN+SOC single point with band energies, 3 runs (12 atoms, 32 k-points): from 11 s (bands at 24 k-points) to 25 s (bands at 80 k-points) on 16 vCPUs (AMD EPYC), summing to 48 s.", "BoltzTraP2, band interpolation and Boltzmann transport (12 atoms, 16 bands, 100 irreducible k-points): 8 s on 4 vCPUs (AMD EPYC).", "BoltzTraP2, band interpolation and search for valleys (12 atoms, 16 bands, 100 irreducible k-points): 3 s on 4 vCPUs (AMD EPYC).", "Together these used 16 vCPU-minutes."]}}